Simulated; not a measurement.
{"formula": "Ba2Ca7", "space_group": "P-31m", "property": "orbital make-up of the electronic states", "method": {"name": "r²SCAN, with Löwdin's projections of the states", "program": "our DFT code", "known_error": "In our tests on 61 crystals, our DFT code and VASP agreed within 0.05 eV on a centre and 1 point on a share nine times in ten, but another choice of orbitals often changes a share by 10 to 60% of itself, and typically moves a centre by 0.1 eV, or by 0.3 for an early metal's d and 0.7 for a metal's p."}, "notes": ["Our DFT code projects the states on free atoms' orbitals, made orthogonal by Löwdin's method, and our own script averages over energy, so counts and shares are approximate."], "caution": "Some of these results are doubtful; see the notes after them.", "structure": {"cell": {"a": 7.027, "c": 10.003}, "sites": [["Ba", "2c", "1/3", "2/3", 0], ["Ca", "1a", 0, 0, 0], ["Ca", "6k", 0.3276, 0, 0.3411]], "relaxed_in": "r²SCAN", "starting_structure": "a calculated one from the Alexandria database"}, "values": {"filled_shells": null, "shares_at_the_fermi_level_percent": null}, "ground_state": {"method": "r²SCAN", "program": "our DFT code", "energy_above_hull_meV_per_atom": 33, "magnetic_order": "antiferromagnetic"}, "notes_on_the_results": {"notes": ["A run for this analysis departs from the ground state's: a moment differs by 0.21 μB. So one of the two isn't converged, or they are in different states. For that reason its figures, which follow, don't count as the crystal's values. Filled states per atom, of the shells that this analysis covers, with their centre, and in brackets their mean energies around the 10% and the 90% mark: Ba 5p, 6.0 electrons at −14.41 eV (−14.66 to −14.22). Energies are from the Fermi level, and states are counted down to −17 eV. A shell may have gaps between its marks, and a little weight in a distant band can pull either one far out.", "A run for this analysis departs from the ground state's: a moment differs by 0.21 μB. So one of the two isn't converged, or they are in different states. For that reason its figures, which follow, don't count as the crystal's values. States at the Fermi level, per eV and per atom of each element: Ba 5d 1.599 and Ca 3d 0.649. So the states there are 30% Ba 5d, 42% Ca 3d and 28% in other orbitals. The d shells of Ba and Ca are wide enough to take in part of their neighbours' states, so their shares can be too high. All the states, of both spins, per eV and atom: 1.202 at the Fermi level. Below it they average 1.248 over 0.3 eV and 0.860 over 1.5 eV, and above it 1.082 and 1.703. Within 1.5 eV of the Fermi level, and averaged over about 0.1 eV, that density is highest (2.22) at +1.05 eV. It is lowest (0.54) at the lower end of that range.", "The remaining notes are on the crystal's structure and ground state.", "DFT often gives a metal weak moments that the real one lacks, so this one's may not be real."]}, "run_times": {"this_property": ["Our DFT code, r²SCAN single point with density of states, 6 runs (18 atoms, 484-point k-mesh for the density of states, spin-polarised): from 3.2 min (243 k-points) to 6.7 min (108 k-points) on 16 vCPUs, summing to 31 min.", "Of these, the runs added for the analysis of the shells (methods run: r²SCAN) used 4.1 vCPU-hours.", "Of these, the runs added for the analysis of the Fermi level (methods run: r²SCAN) used 4.2 vCPU-hours.", "A calculation may also rest on runs that weren't added for it."]}}